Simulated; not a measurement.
{"formula": "ZnFeSiO4", "space_group": "Cmcm", "property": "relaxed structure and formation energy", "method": {"name": "r²SCAN+U (U = 2.5 eV on Fe)", "program": "dft", "known_error": "On oxides and halides with a U in our tests, it missed measured formation enthalpies by 0.03 eV per atom and volumes by 1% on average. Its competing phases and elements may have used any of our builds. Put on one zero, their energies agreed within 0.13 meV per atom in nine of ten, but about one magnetic run in fifty ended in another state."}, "notes": ["A learned potential took the relaxation's first steps, and DFT finished it. No distortion of lower symmetry was looked for, except any that an order of spins or orbitals brings, so the crystal may be unstable against one.", "The hull is built from a list of measured and predicted phases of these elements, in the same method. Most of those were relaxed by a learned potential and then loosely by DFT, which in a few left the potential's cell as it was.", "The energies of the metals with a U, and of O₂, F₂ and Cl₂, each have a shift that is fitted to measured formation enthalpies.", "A label such as O1 counts that element's sites, in the structure's order.", "The formation energy is relative to hcp Zn, Fe's fitted energy, diamond Si and O₂'s fitted energy.", "Our list of phases has no other structure of this formula, so none was compared.", "In our tests on oxides, the gap in r²SCAN with a U missed measured ones by 0.5 eV on average, and was about as often too wide as too narrow.", "r²SCAN+U can choose the wrong magnetic order, or give one to a crystal that really has none."], "caution": "Some of these results are doubtful; see the notes after them.", "values": {"formation_energy_eV_per_atom": -2.243, "energy_above_hull_meV_per_atom": 33, "band_gap_eV": 1.85, "gap_is_direct": false, "least_direct_gap_eV": 1.97, "density_g_per_cm3": 4.73, "volume_Å3_per_atom": 10.69, "magnetic_order": "antiferromagnetic", "kind_of_order_is_decided_in_this_method": true, "net_moment_μB_per_formula_unit": 0.0, "dimensions_of_bonding": 3, "is_polar": false, "nearest_neighbours_Å": {"Si–O": 1.63, "Zn–O": 1.92, "Fe–O": 2.07}, "neighbours": {"Zn": "4 O (2 at 1.92 and 2 at 2.07 Å) [ZnO₄, with angles of 77, 110 and 128°]", "Fe": "6 O (2 at 2.07 and 4 at 2.21 Å) [FeO₆ octahedron]", "Si": "4 O (2 at 1.63 and 2 at 1.65 Å) [SiO₄ tetrahedron, angles 102 to 112°]", "O1": "1 Si at 1.63 Å, 1 Zn at 1.92 Å and 1 Fe at 2.07 Å", "O2": "1 Si at 1.65 Å, 1 Zn at 2.07 Å and 2 Fe at 2.21 Å"}, "shortest_distances_of_other_pairs_Å": {"Zn–Si": 2.66, "Fe–Fe": 3.04, "Zn–Fe": 3.27, "Fe–Si": 3.37, "Si–Si": 3.97}, "lowest_mixture_of_other_formulas": [{"formula": "Fe2SiO4", "space_group": "Pnma", "share_of_atoms": 0.5, "formation_energy_eV_per_atom": -2.203, "structure_is_from": "the Materials Project"}, {"formula": "Zn2SiO4", "space_group": "R-3", "share_of_atoms": 0.5, "formation_energy_eV_per_atom": -2.347, "structure_is_from": "the Materials Project"}], "energy_above_that_mixture_meV_per_atom": 33}, "structure": {"cell": {"a": 5.743, "b": 8.568, "c": 6.085}, "sites": [["Zn", "4c", 0, 0.3377, 0.25], ["Fe", "4a", 0, 0, 0], ["Si", "4c", 0, 0.6487, 0.25], ["O", "8f", 0, 0.24, 0.5335], ["O", "8g", 0.2234, 0.5276, 0.25]], "relaxed_in": "r²SCAN+U (U = 2.5 eV on Fe)", "before_relaxation": {"source": "a calculated one from the Alexandria database", "space_group": "Cmcm", "cell": {"a": 5.782, "b": 8.718, "c": 6.148}, "sites": [["Zn", "4c", 0, 0.3389, 0.25], ["Fe", "4a", 0, 0, 0], ["Si", "4c", 0, 0.649, 0.25], ["O", "8f", 0, 0.2403, 0.5339], ["O", "8g", 0.2248, 0.5285, 0.25]]}}, "notes_on_the_results": {"notes": ["Through its 4 O, Zn shares an edge with 1 Si, and corners with 6 Fe and 2 Si. Through its 6 O, Fe shares edges with 2 Fe, and corners with 6 Zn and 6 Si. Through its 4 O, Si shares an edge with 1 Zn, and corners with 2 Zn and 6 Fe.", "In rougher runs, whose k-points may differ, another magnetic order lies only 1.7 meV per Fe above the one that is given, and has a gap in r²SCAN+U that is about 0.4 eV narrower.", "Occupations of the d shells' natural orbitals, out of 1 for each spin, with U = 2.5 eV on Fe: Fe, majority 1.00 × 4, 0.99 and minority 0.99, 0.11, 0.07, 0.03, 0.02.", "The electrons with a U may settle in several states, and this is the lowest that a search found in this cell.", "The band gap is indirect, from the zone-boundary point k = (0.5, 0.5, 0) to Γ. The least direct gap lies at Γ. Here k is in the reciprocal axes of the conventional cell."]}, "run_times": {"relaxation_and_ground_state": ["The learned potential PET-OMat, first guess at the structure, which DFT may not use (14 atoms): 9 s on 4 vCPUs (AMD EPYC).", "r²SCAN+U single point, 13 runs: from 8 s (14 atoms, 60 k-points, light settings) to 31 s (28 atoms, 30 k-points, spin-polarised, light settings) on 4 vCPUs (AMD EPYC), summing to 3.7 min.", "r²SCAN+U single point, 5 runs (spin-polarised): from 9 s (28 atoms, 32 k-points, light settings) to 24 s (14 atoms, 294 k-points) on 16 vCPUs (AMD EPYC), summing to 70 s.", "r²SCAN+U search for the lowest filling of the orbitals, 2 runs (14 atoms, 3×3×3 k-mesh, spin-polarised, light settings): 13 s to 3.9 min each on 4 vCPUs (AMD EPYC).", "r²SCAN+U single point (14 atoms, 60 k-points, spin-polarised): 23 s on 4 vCPUs (AMD EPYC).", "r²SCAN+U relaxation (14 atoms, 60 k-points, spin-polarised, 6 steps): 16 s on 16 vCPUs (AMD EPYC).", "r²SCAN+U single point with band energies, 2 runs (14 atoms, 294 k-points, spin-polarised): 15 s (bands at 15 k-points) and 20 s (bands at 115 k-points) on 16 vCPUs (AMD EPYC).", "Together these used 65 vCPU-minutes."]}}